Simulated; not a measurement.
{"formula": "NH4FeCl4", "space_group": "I4_1/a", "property": "relaxed structure and formation energy", "method": {"name": "r²SCAN+U+rVV10 (U = 2.5 eV on Fe)", "program": "dft", "known_error": "On molecular and organic crystals with hydrogen in our tests, none with a Hubbard U, it put 14 formation energies 0.1 eV per atom below their measured enthalpies, and made volumes 5% too small, on average. Its competing phases and elements may have used any of our builds. Put on one zero, their energies agreed within 0.13 meV per atom in nine of ten, but about one magnetic run in fifty ended in another state."}, "notes": ["A learned potential took the relaxation's first steps, and DFT finished it. No distortion of lower symmetry was looked for, except any that an order of spins or orbitals brings, so the crystal may be unstable against one.", "The hull is built from a list of measured and predicted phases of these elements, in the same method. Most of those were relaxed by a learned potential and then loosely by DFT, which in a few left the potential's cell as it was.", "The energies of the metals with a U, and of O₂, F₂ and Cl₂, each have a shift that is fitted to measured formation enthalpies.", "The formation energy leaves out zero-point energy, which matters with so much hydrogen, and in our tests those of compounds rich in N–H bonds lay 0.06 to 0.19 eV per atom below their measured enthalpies.", "The formation energy is relative to N₂ molecules, H₂ molecules, Fe's fitted energy and Cl₂'s fitted energy.", "Our list of phases has no other structure of this formula, so none was compared.", "Its gap is called direct or indirect in the zone of the magnetic cell, which is twice as large as the crystal's primitive cell and folds its bands.", "In our tests on five chlorides and bromides, the gap in r²SCAN with a U was up to 1.5 eV too narrow.", "r²SCAN+U+rVV10 can choose the wrong magnetic order, or give one to a crystal that really has none."], "structure": {"origin_choice": 2, "cell": {"a": 6.77, "c": 15.27}, "sites": [["N", "4a", 0, 0.25, 0.125], ["H", "16f", 0.0349, 0.1319, 0.1641], ["Fe", "4b", 0, 0.25, 0.625], ["Cl", "16f", 0.1401, 0.485, 0.7045]], "relaxed_in": "r²SCAN+U+rVV10 (U = 2.5 eV on Fe)", "before_relaxation": {"source": "a calculated one, made by putting other elements into a structure from the Materials Project or the Crystallography Open Database and relaxing it with the learned potential PET-OMat", "space_group": "I4_1/a", "origin_choice": 2, "cell": {"a": 7.032, "c": 15.365}, "sites": [["N", "4a", 0, 0.25, 0.125], ["H", "16f", 0.0329, 0.1351, 0.1643], ["Fe", "4b", 0, 0.25, 0.625], ["Cl", "16f", 0.1272, 0.4791, 0.7049]]}}, "values": {"formation_energy_eV_per_atom": -0.841, "energy_above_hull_meV_per_atom": 0, "band_gap_eV": 2.75, "gap_is_direct": true, "least_direct_gap_eV": 2.75, "density_g_per_cm3": 2.05, "volume_Å3_per_atom": 17.5, "magnetic_order": "antiferromagnetic", "kind_of_order_is_decided_in_this_method": true, "net_moment_μB_per_formula_unit": 0.0, "dimensions_of_bonding": 0, "is_polar": false, "nearest_neighbours_Å": {"N–H": 1.03, "Fe–Cl": 2.21}, "neighbours": {"N": "4 H at 1.03 Å", "H": "1 N at 1.03 Å, facing 1 Cl at 2.35 Å (N–H···Cl 154°)", "Fe": "4 Cl at 2.21 Å [FeCl₄ tetrahedron, angles 107 to 114°]", "Cl": "1 Fe at 2.21 Å"}, "lowest_mixture_of_other_formulas": [{"formula": "NH4Cl", "space_group": "P-43m", "share_of_atoms": 0.6, "formation_energy_eV_per_atom": -0.687, "structure_is_from": "the Materials Project"}, {"formula": "FeCl3", "space_group": "R-3", "share_of_atoms": 0.4, "formation_energy_eV_per_atom": -1.054, "structure_is_from": "the Materials Project"}], "energy_above_that_mixture_meV_per_atom": -7}, "notes_on_the_results": {"notes": ["The strongest bonds, judged by their lengths, form separate NH₄ and FeCl₄ groups, and the shortest contact between those is H–Cl at 2.35 Å. Between atoms other than H it is N–Cl at 3.26 Å.", "Occupations of the d shells' natural orbitals, out of 1 for each spin, with U = 2.5 eV on Fe: Fe, majority 1.00 × 4, 0.99 and minority 0.24, 0.23 × 2, 0.13, 0.12."]}, "run_times": {"relaxation_and_ground_state": ["r²SCAN+U+rVV10 single point, 4 runs (20 atoms, 32 k-points, spin-polarised): from 17 s to 22 s (both of those: light settings) on 4 vCPUs (Intel Xeon), summing to 80 s.", "r²SCAN+U+rVV10 single point, 5 runs (spin-polarised, light settings): from 11 s (20 atoms, 4×4×4 k-mesh) to 22 s (40 atoms, 32 k-points) on 16 vCPUs (Intel Xeon), summing to 79 s.", "r²SCAN+U+rVV10 relaxation, 3 runs (spin-polarised): from 12 s (20 atoms, 128 k-points, 2 steps) to 48 s (40 atoms, 64 k-points, 2 steps) on 16 vCPUs (Intel Xeon), summing to 77 s.", "r²SCAN+U+rVV10 single point (20 atoms, 32 k-points, light settings): 37 s on 4 vCPUs (Intel Xeon).", "r²SCAN+U+rVV10 single point with band energies, 2 runs (40 atoms, 64 k-points, spin-polarised): 82 s (bands at 95 k-points) and 93 s (bands at 30 k-points) on 16 vCPUs (Intel Xeon).", "Together these used 96 vCPU-minutes."]}}